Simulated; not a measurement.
{"formula": "CeO2", "space_group": "Fm-3m", "property": "point defect", "of": {"defect": "interstitial Fe"}, "method": {"name": "r²SCAN supercell at one k-point, searched from several starting structures in PBEsol, relaxed in VASP, given its energies by single points in our DFT code, corrected for its size, and set against HSE06's band edges, with VASP's changes of energy in a larger supercell of 117 atoms", "program": "VASP 6.6.1 for the supercells' structures, with our DFT code for their energies, our DFT code for the band edges and the permittivity, and pydefect 0.10.1 for the correction", "known_error": "Twenty-nine levels of Ti to Cu, nearly all in tetrahedral semiconductors, were 0.2 eV from measured ones on average, but both in gaps of over 3.5 eV were 0.8 too high; formation energies were 0.5 eV off for Schottky and Frenkel pairs, nearly all in halides, and a like calculation of neutral oxygen vacancies was 0.8 eV off; those tests had no larger supercell. All those tests but the oxygen vacancies' had VASP's energies for the supercells, and not our DFT code's. The cells weren't relaxed again in our DFT code, which would usually change the energies only slightly. A capture's relaxation and emission peak are more sensitive to that."}, "notes": ["The remaining notes are on the crystal's structure and ground state.", "The gap in r²SCAN is typically 20 to 30% too narrow, by our tests."], "caution": "Some of these results are doubtful; see the notes after them.", "values": {"host_band_gap_eV": 3.51, "stable_charges": [4, 3, 2, 1, 0], "further_charges_may_be_stable": true, "transition_levels": [{"charges": "+4/+3", "above_valence_band_eV": 1.04, "below_conduction_band_eV": 2.47}, {"charges": "+3/+2", "above_valence_band_eV": 1.59, "below_conduction_band_eV": 1.92}, {"charges": "+2/+1", "above_valence_band_eV": 1.98, "below_conduction_band_eV": 1.53}, {"charges": "+1/0", "above_valence_band_eV": null, "below_conduction_band_eV": null}], "formation_energy_with_fermi_level_at_valence_band_top_eV": {"+4": -5.5, "+3": -4.46, "+2": -2.87, "+1": -0.89, "0": null}, "formation_energy_with_fermi_level_in_mid_gap_eV": 0.64, "growth_for_these_energies": {"favours_the_defect": "most", "chemical_potentials_from_elements_at_0_K_eV": {"Fe": 0.0}, "in_equilibrium_with": ["elemental Fe"]}, "unpaired_electrons": {"+4": null, "+3": 1, "+2": 4, "+1": 3}, "capture_of_a_carrier": {"charge_before": 1, "captures": "hole", "zero_phonon_line_eV": 1.98, "relaxation_energy_eV": 0.45, "mean_phonon_energy_meV": 53, "huang_rhys_factor": null, "classical_barrier_to_nonradiative_capture_eV": null, "emission_peak_if_radiative_eV": 1.54, "emission_width_at_300_K_eV": 0.41}}, "structure": {"cell": {"a": 5.438}, "sites": [["Ce", "4a", 0, 0, 0], ["O", "8c", 0.25, 0.25, 0.25]], "relaxed_in": "r²SCAN", "starting_structure": "a measured one from the Crystallography Open Database"}, "ground_state": {"method": "r²SCAN", "program": "our DFT code", "energy_above_hull_meV_per_atom": 0, "magnetic_order": "none"}, "notes_on_the_results": {"notes": ["Charges from +4 to 0 were calculated, in a supercell of 60 atoms whose images lie 10.2 Å apart. There, at one mean-value k-point, away from Γ, VASP relaxed about 23 defect structures with PBEsol, and then, with r²SCAN, the best at each charge that the defect held. A relaxation stops, often at its first step in the second functional, once it is predicted to gain under 4 meV more in the first or 8 meV in the second, and that gain is counted. One that runs out of steps may have up to 50 meV left. The size correction (after Kumagai and Oba) uses a static permittivity of 29.", "Aligned by the mean electrostatic potential, HSE06's valence-band top lies 0.56 eV below r²SCAN's, and its conduction-band bottom 0.79 eV above r²SCAN's, whose gap is 2.16 eV with the supercell's settings. Unless it is said below, a deep level stays put while those edges move, so its depth changes by that edge's shift.", "The formation energies and levels are from single points in our DFT code with r²SCAN, at the same k-point, on the structures that VASP relaxed: the perfect cell's and the defect's at charges of +4, +3, +2 and +1. The elements' energies are our DFT code's too, as the chemical potentials are. The structures, the spins, the orbitals that decide which states count, the band masses, the changes in the larger supercell and the relaxation that follows a capture are VASP's. So are r²SCAN's own gap and band edges above.", "With r²SCAN, VASP also relaxed the states that are stable or nearly so in a larger supercell, of 117 atoms whose images lie 12.8 Å apart, and corrected them likewise. That changed their energies by +0.14 eV at +4, +0.09 eV at +3, +0.04 eV at +2 and −0.01 eV at +1. The results include those changes, while the structures, the relaxation that follows a capture and any other state's energy are the first cell's. Counting from the valence-band top, the first cell alone gave (+4/+3) at 1.09 eV; (+3/+2) at 1.64 eV; (+2/+1) at 2.04 eV; (+1/0) not settled.", "The level (+1/0) isn't given: a further electron may well be held like the one before it, but this method can't show how deeply. It isn't known whether the defect can turn negative.", "At a charge of +2, with four unpaired electrons and 84% of the atoms' spin on one Fe, it has 8 O at 2.25 Å. At a charge of +1, with three unpaired electrons and 77% of the atoms' spin on one Fe, it has 8 O at 2.28 Å. At a charge of +3, with one unpaired electron and 85% of the atoms' spin on one Fe, it has 6 O at 1.94 to 1.99 Å. At a charge of +4, with four unpaired electrons and 80% of the atoms' spin on one Fe, it has 5 O at 1.83 to 2.12 Å, and one O atom has moved 0.8 Å towards it.", "At a charge of +1 the defect can capture a hole from the valence-band top, which frees 1.98 eV. The atoms then move, by 1.1 amu^½ Å in mass-weighted distance, and give 0.45 eV to phonons, so the emission peaks at 1.54 eV. Of that relaxation, 0.27 eV is the correction for the cell's size, mostly for the ions' polarisation beyond it. The motion and its forces are only those within the cell. By the forces that set off that motion, the phonons' mean energy is 53 meV. That makes the band 0.36 eV wide at half its height in the cold, and 0.41 eV at 300 K. The classical barrier to capture and the Huang–Rhys factor are too sensitive to the small forces that were left on the initial structure to be given. Any error in HSE06's gap passes into these energies. Stiff modes rule the phonons' mean energy, so a Huang–Rhys factor made from it would be a lower bound. This isn't the light of a transition within Fe's own d or f shells, which wasn't calculated. In our tests in GaN, this method's emission peaks were 0.15 to 0.9 eV too low.", "Where Fe has a partly filled d or f shell, its levels are less sure, since r²SCAN misplaces such a shell. The spin isn't settled, since in the first supercell, with two unpaired electrons the charge of +4 lies only about 0.01 eV higher than with four. Much of the conduction-band bottom lies on Ce, whose 4f levels r²SCAN misplaces, so the defect's levels are less sure than usual.", "These numbers aren't settled, and are only for information. With the Fermi level at the valence-band top, the formation energy came out at 2.57 eV or less at a charge of 0. A bound isn't a run's energy, but that of the next charge with a weakly bound carrier added.", "With the Fermi level less than 1.49 eV above the valence-band top its energy is below zero, so it would form until it had pushed the Fermi level back.", "No charge more positive than +4 was calculated, though it may reach one, so a level may be missing, and the formation energy too high. Only its likeliest places were calculated, so a lower one may have been missed. Only the nearest neighbours are listed, so longer bonds may be left out. HSE06 often makes so wide a gap too narrow, by a few tenths of an eV or, in the widest, by over 2 eV, so levels may lie further from one edge or both than is given, and one just inside the true gap may be missed. The edges' error also passes into the formation energies of charged states, and of those with a shallow or localised carrier.", "The highest spin of this Fe was run too, and in r²SCAN it lies higher than the state that is given, by 0.26 eV at +3, in the first supercell. Another functional may put it lower."]}, "run_times": {"this_property": ["Our DFT code, r²SCAN single point, 6 runs: from 2 s (3 atoms, 6×6×6 k-mesh) to 7.3 min (61 atoms, 1 k-point, spin-polarised, charged cell) on 4 vCPUs, summing to 27 min.", "Our DFT code, HSE06 single point with band energies (3 atoms, 6×6×6 k-mesh, bands at 4 k-points): 15 s on 16 vCPUs (AMD EPYC).", "Our DFT code, r²SCAN single point with band energies (3 atoms, 432 k-points, bands at 4 k-points): 3 s on 4 vCPUs (AMD EPYC).", "Our DFT code, r²SCAN DFPT Γ-point phonons, permittivity and Born charges with their ground state (3 atoms, 7×7×7 k-mesh, 8×8×8 k-mesh for the field's response in a reduced basis, 12×12×12 k-mesh for the sum of the electric susceptibility): 41 s on 4 vCPUs (AMD EPYC).", "pydefect, finite-size charge corrections, 34 runs: 2 to 3 s each on 4 vCPUs, summing to 76 s.", "Its runs, timed or not, include those on the perfect crystal, and any on an element, but not those behind its hull of competing phases."]}}